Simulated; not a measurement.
{"formula": "Na2CuNbS4", "space_group": "P-42m", "property": "effective masses", "method": {"name": "r²SCAN+rVV10 without spin–orbit coupling or phonons, as the bare bands' conductivity masses, averaged over each edge's carriers at 300 K", "program": "The DFT code and BoltzTraP2 26.3.1", "known_error": "We have no test on bands as narrow as its holes', whose masses depend strongly on the functional, and whose real carriers often hop as small polarons, while in our tests the electrons' masses of 12 semiconductors were 8% off HSE06's."}, "notes": ["A carrier's mass is the harmonic mean over directions.", "The distance to the next band is the least at one k-point, among the states within 0.1 eV of the edge.", "The remaining notes are on the crystal's structure and ground state.", "r²SCAN+rVV10 puts Cu's and Ag's filled d levels too high, so such a compound's gap is typically 0.6 to 1.1 eV too narrow, and can close."], "structure": {"cell": {"a": 6.809, "c": 5.504}, "sites": [["Na", "2e", 0.5, 0, 0], ["Cu", "1b", 0.5, 0.5, 0.5], ["Nb", "1d", 0.5, 0.5, 0], ["S", "4n", 0.3078, 0.3078, 0.2472]], "relaxed_in": "r²SCAN+rVV10", "starting_structure": "a calculated one from the Open Quantum Materials Database"}, "values": {"electron_mass_mₑ": 1.9, "electron_masses_by_direction_mₑ": {"in the ab plane": 2.6, "along c": 1.3}, "electron_density_of_states_mass_mₑ": 1.9, "effective_density_of_conduction_states_at_300_K_per_cm3": 6.7e+19, "conduction_bottom_at": "Γ", "distance_to_the_next_conduction_band_eV": 0.39, "hole_mass_mₑ": 3.7, "hole_masses_by_direction_mₑ": {"in the ab plane": 16, "along c": 1.5}, "hole_density_of_states_mass_mₑ": 8.2, "effective_density_of_valence_states_at_300_K_per_cm3": 5.9e+20, "valence_top_at": "R", "distance_to_the_next_valence_band_eV": 0.0}, "ground_state": {"method": "r²SCAN+rVV10", "program": "dft", "energy_above_hull_meV_per_atom": 76, "magnetic_order": "none"}, "run_times": {"this_property": ["r²SCAN+rVV10 single point with band energies, 2 runs (8 atoms, 36 k-points): 14 s (bands at 30 k-points) and 15 s (bands at 36 k-points) on 4 vCPUs (Intel Xeon).", "r²SCAN+rVV10 single point with band energies, 3 runs (8 atoms, 36 k-points): from 8 s (bands at 154 k-points) to 16 s (bands at 320 k-points) on 16 vCPUs, summing to 36 s.", "BoltzTraP2, band interpolation and Boltzmann transport (8 atoms, 5 bands, 180 irreducible k-points): 2 s on 4 vCPUs (AMD EPYC).", "Together these used 12 vCPU-minutes."]}}